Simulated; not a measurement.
{"formula": "Fe3GaB", "space_group": "C2/m", "property": "electric field gradients and quadrupole couplings", "method": {"name": "r²SCAN", "program": "dft", "known_error": "In our tests on 74 crystals, none a known magnet or with a U, 83 quadrupole couplings lay typically 10% from the measured ones, but small ones can be far off, and in four salts with nearly degenerate d orbitals Fe's Mössbauer splittings were mostly 1.6 to 3 times too large."}, "notes": ["The gradients are for atoms at rest. Vzz is the tensor's principal value of largest size. A coupling is the size of eQVzz/h, for the isotope's tabulated quadrupole moment Q (Stone, IAEA, INDC(NDS)-0833, 2021). A site's number counts its element's sites in the structure's order.", "The gradients are those of the magnetic state, whose order, uneven filling of the orbitals or slight distortion can give a site a gradient or an asymmetry that the structure's symmetry forbids. Where it makes a site's atoms differ, the largest is given. An NQR line leaves out the hyperfine field of that order, which would split it.", "The remaining notes are on the crystal's structure and ground state.", "r²SCAN puts the magnetic metals Cr, Fe and Co too low in energy beside many of their compounds, so one that has been made can seem unstable, most of all where that element is among its competing phases.", "r²SCAN can give a metal moments that are too large, or that the real one lacks, and can choose the wrong order."], "caution": "Some of these results are doubtful; see the notes after them.", "values": {"sites": {"Fe1": {"Vzz_1e21_V_per_m2": 1.13, "asymmetry": 0.88}, "Fe2": {"Vzz_1e21_V_per_m2": 3.93, "asymmetry": 0.81}, "Fe3": {"Vzz_1e21_V_per_m2": -3.06, "asymmetry": 0.94}, "Ga": {"Vzz_1e21_V_per_m2": 5.33, "asymmetry": 0.63, "Vzz_axis": "along b", "isotope": "69Ga", "quadrupole_coupling_size_MHz": 22.0, "highest_NQR_line_MHz": 11.7}, "B": {"Vzz_1e21_V_per_m2": -0.13, "asymmetry": 0.74, "isotope": "11B", "quadrupole_coupling_size_MHz": 0.13, "highest_NQR_line_MHz": 0.071}}}, "structure": {"cell": {"a": 9.561, "b": 2.896, "c": 7.969, "beta": 91.63}, "sites": [["Fe", "4i", 0.0527, 0, 0.3626], ["Fe", "4i", 0.2343, 0, 0.6362], ["Fe", "4i", 0.4338, 0, 0.1601], ["Ga", "4i", 0.1591, 0, 0.0891], ["B", "4i", 0.4117, 0, 0.4471]], "relaxed_in": "r²SCAN", "starting_structure": "a calculated one from the Alexandria database"}, "ground_state": {"method": "r²SCAN", "program": "dft", "energy_above_hull_meV_per_atom": 84, "magnetic_order": "antiferromagnetic"}, "notes_on_the_results": {"notes": ["By Löwdin's projections, Ga's p orbital along the axis of Vzz holds 0.74 electrons, and the two across it 0.91 each on average. These counts move charge from anions to cations, so they compare only between sites with like neighbours, and to about 0.03 electron. In our tests an imbalance of under 0.2 electron followed the gradient poorly.", "At Fe1, Fe2, Fe3 and B, a coarser mesh of k-points may change the gradient by up to a quarter, or by 0.04 × 10²¹ V/m² where it is small.", "Where the asymmetry is near 1, Vzz's sign and axis say little."]}, "run_times": {"this_property": ["r²SCAN single point with electric field gradients, 2 runs (20 atoms, spin-polarised): 66 s (432 k-points) and 1.7 min (900 k-points) on 16 vCPUs (AMD EPYC).", "r²SCAN single point (20 atoms, 432 k-points, spin-polarised): 1.7 min on 16 vCPUs (AMD EPYC).", "Together these used 72 vCPU-minutes."]}}